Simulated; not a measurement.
{"formula": "HgMn4S8", "space_group": "P-1", "property": "magnetic ground state among collinear orders", "method": {"name": "r²SCAN+rVV10", "program": "dft", "known_error": "On metals of V to Ni other than oxides and halides in our tests, it told rightly whether a magnet has a net moment or is an antiferromagnet in 82 of 96, made strong magnets' net moments 14% too large on average, and gave moments to 13 of 22 that have no magnetic order. Its competing phases and elements may have used any of our builds. Put on one zero, their energies agreed within 0.13 meV per atom in nine of ten, but about one magnetic run in fifty ended in another state."}, "notes": ["The moments are spins alone, and a site's is that within a sphere whose radius is about 0.4 of its atom's shortest bond.", "A label such as Mn1 counts that element's sites, in the structure's order.", "The values with spin–orbit coupling rest on a further run, with no atom moved and the spins started along c. All the others leave it out.", "Plain r²SCAN's moments in the antiferromagnetic metals that we tested were about right where the measured ones are large, but 1 to 2 μB too high where those are about 2 μB or less. Plain r²SCAN also gives moments, small or large, to many metals that have no magnetic order."], "caution": "Some of these results are doubtful; see the notes after them.", "values": {"magnetic_order": "antiferromagnetic", "kind_of_order_is_decided_in_this_method": true, "net_moment_μB_per_formula_unit": 0.0, "site_moments_μB": {"Mn1": [2.91, -2.91], "Mn2": [3.45, -3.45], "S4": [0.04, -0.04]}, "with_spin_orbit": {"sizes_of_spin_moments_μB": {"Mn": {"from": 2.91, "to": 3.45}}}, "without_it_on_the_same_k_points": {"sizes_of_spin_moments_μB": {"Mn": {"from": 2.91, "to": 3.45}}}, "list_of_orders": [{"order": "spins opposed in all of the Mn2–Mn2 pairs at 3.10 Å, all of the Mn1–Mn2 pairs at 3.27 Å, half of the Mn1–Mn1 pairs at 3.44 Å and all of the Mn1–Mn2 pairs at 6.62 Å", "energy_meV_per_magnetic_atom": -50}, {"order": "the ground state's order (spins opposed in all of the Mn2–Mn2 pairs at 3.10 Å, all of the Mn1–Mn2 pairs at 3.27 Å, all of the Mn1–Mn1 pairs at 3.44 Å and none of the Mn1–Mn2 pairs at 6.62 Å)", "energy_meV_per_magnetic_atom": -49}, {"order": "spins opposed in all of the Mn2–Mn2 pairs at 3.10 Å, all of the Mn1–Mn2 pairs at 3.27 Å, all of the Mn1–Mn1 pairs at 3.44 Å and all of the Mn1–Mn2 pairs at 6.62 Å", "energy_meV_per_magnetic_atom": -44}, {"order": "parallel spins", "energy_meV_per_magnetic_atom": 0}]}, "structure": {"cell": {"a": 6.72, "b": 6.87, "c": 7.175, "alpha": 99.93, "beta": 103.44, "gamma": 118.57}, "sites": [["Hg", "1a", 0, 0, 0], ["Mn", "2i", 0.0026, 0.7494, 0.4923], ["Mn", "2i", 0.4952, 0.2226, 0.4954], ["S", "2i", 0.2238, 0.8104, 0.2812], ["S", "2i", 0.2453, 0.331, 0.3088], ["S", "2i", 0.2504, 0.1514, 0.6978], ["S", "2i", 0.2513, 0.6591, 0.6955]], "relaxed_in": "r²SCAN+rVV10", "starting_structure": "a calculated one from the Alexandria database"}, "ground_state": {"method": "r²SCAN+rVV10", "program": "dft", "energy_above_hull_meV_per_atom": 52}, "notes_on_the_results": {"notes": ["By their coarse meshes of k-points, the list's energies can be several meV off.", "The crystal's relaxation moved far from the starting structure.", "The crystal's relaxation began in space group C2/m with 13 atoms in the primitive cell, and didn't keep that symmetry.", "Spins are opposed in all of the Mn2–Mn2 pairs at 3.10 Å and in all of the Mn1–Mn2 pairs at 3.27 Å. The spins form alternating (1 −1 0) layers, 2.8 to 3.1 Å apart.", "No state is clearly lower than this one, of those found from 43 collinear starts. The list's distances and energies, per Mn, are from rougher runs with fewer k-points, on one structure close to the final one. With the two compared states relaxed and with the full k-points, this state lies 33 meV per Mn below parallel spins. With the full k-points, and relaxed, the order that promised the most (at −50 in the rougher runs) lies 3.1 meV per Mn below this state. The list leaves out further states, from −28 up.", "Parallel spins gain 37 meV per Mn by a distortion that changes the crystal's symmetry, to which an opposed order led, and the comparison allows for that.", "The ground state's bands, in r²SCAN+rVV10, touch or overlap only slightly, and that functional can close a real gap."]}}